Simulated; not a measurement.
{"material": "amorphous TiO₂", "defect": "Ba in place of Ti", "method": "These results are calculated by density functional theory, in the hybrid HSE06 unless a key names another functional. The film is modelled by 6 periodic cells, with no surface, which were chosen from 8 for a low energy and a wide gap. First the learned potential PET-MAD-S 1.6 quenched them from the melt at about 50 K/ps, with springs to keep hot anions from pairing. r²SCAN then aged each by keeping whichever of over 100 local disturbances lowered it, and r²SCAN+rVV10 relaxed it to zero stress. Plain r²SCAN then relaxed its atoms once more. Each site is a random Ti atom of a cell. The film only relaxes about the defect, and isn't melted or annealed with it, so an impurity that was there during growth may be bonded otherwise. Our plane-wave PAW DFT code relaxed each charge at fixed volume and spin, first in r²SCAN (500 eV) from distorted starts and from the neighbouring charges' structures, and then in HSE06 (450 eV) from the best of those, at Γ. Spin–orbit coupling and zero-point motion are left out. Charged cells have Kumagai and Oba's correction, and vertical levels that of Gake et al., both in our own code, with the film's dielectric constants from perturbation theory in r²SCAN, at Γ in one to three of its cells.", "known_error": "In our tests, mostly on vacancies, H and main-group guests in oxides and nitrides, a site's thermodynamic level in HSE06 moved by 0.05 eV in VASP at the same structures (root mean square), by 0.2 in a cell four times as large, and by 0.2 with 60% more starts, which moved a mean of six sites by 0.1. Most hardly moved, and a few by 1 eV or more. Those starts moved HSE06's vertical levels by 0.4 eV, and formation energies in both HSE06 and r²SCAN by 0.2, apart from two sites in Si₃N₄. Where we compared them, HSE06's gaps of such cells lay from about 1.5 eV under measured ones (SiO₂ and AlN) to about 1 over (Nb₂O₅), so whether a level near an edge is in a real film's gap isn't settled.", "check_against_measurements": "In HSE06, eleven vertical levels in amorphous oxides were 0.9 eV from measured absorption, photoemission and detrapping energies (root mean square), which misses our bar of 0.6, though an absorption also has the attraction that these leave out. The error in a change was 1.2 eV, against 2.1 for predicting none. HSE06's thermodynamic levels in two silicate glasses failed against redox potentials in melts: under 80% of pairs were in order, and changes were worse than predicting none. A melt compensates each charge and these cells don't, and the errors follow the defect's charge, by about 1 eV for each unit.", "definitions": "A level is the Fermi level at which two relaxed charges are equal in energy, whatever barrier lies between them. A vertical level keeps the atoms of its first charge, and has no attraction between electron and hole. Each method's edges are its own highest filled and lowest empty levels of the same cell with nothing added. They can be tail states, and they and the film's own traps can lie on the miscoordinated atoms that a fast quench leaves. U is the level at which a charge gains an electron less that at which it loses one. It is given only at sites where every carrier is on or beside the defect, and the spin on the Ba changes in both steps with no bond between anions made or broken, so its mean needn't be the difference of the mean levels. A carrier counts as spread if under about half of it lies in a sphere of 15 atoms' volume. So small a cell can't hold a shallow, hydrogen-like state. A state with no unpaired electron is spin-restricted. Each method has its own state of each charge, which is the lowest that it found, except that one with a spread carrier has to be 0.7 eV lower to count, and one with a carrier trapped elsewhere 0.5 eV. Charges that weren't tried can be lower, as the film itself can trap further carriers. A bond is any contact within 0.45 Å of the covalent radii's sum that no third atom bridges at over 80°. Formation energies have the Fermi level at the method's own valence edge, and exchange atoms with bcc Ba and ω-Ti. They leave out what the glass itself gained, where undoing the defect shows a gain. If the Ba held all the change, its formal valence would be the charge plus 4. An atom's spin or share is that in its Voronoi cell.", "charges_tried": ["0", "−1", "−2"], "site": "4 of 6", "place_angstrom": [10.9, 5.87, 10.48], "bonds_of_the_Ti_that_was_there_in_r2scan": "O at 1.85, O at 1.92, O at 2.00, O at 2.05, O at 2.08, O at 2.10, O at 2.44 Å", "the_host_cells_atoms_by_number_of_bonds_in_r2scan": {"O": {"2": 16, "3": 46, "4": 10}, "Ti": {"4": 2, "5": 7, "6": 22, "7": 5}}, "structure_before_relaxing_made_from_the_r2scan_host": {"lattice_angstrom": [[10.589, 0.21, 0.247], [0.209, 10.843, 0.093], [0.248, 0.098, 10.787]], "positions_angstrom": {"O1": [4.36, 4.48, 0.69], "O2": [4.4, 3.55, 3.91], "O3": [6.6, 5.68, 9.8], "O4": [8.26, 1.69, 6.59], "O5": [0.23, 1.23, 9.55], "O6": [7.53, 3.65, 0.26], "O7": [5.27, 7.75, 9.95], "O8": [6.3, 8.4, 4.4], "O9": [2.71, 1.0, 9.96], "O10": [9.65, 1.86, 1.42], "O11": [5.15, 6.38, 3.42], "O12": [9.17, 4.1, 5.79], "O13": [9.73, 1.47, 4.36], "O14": [2.16, 7.64, 7.29], "O15": [6.7, 1.44, 4.33], "O16": [5.92, 8.26, 1.43], "O17": [1.65, 4.91, 0.65], "O18": [1.21, 3.0, 5.16], "O19": [9.97, 8.36, 7.82], "O20": [5.02, 11.01, 8.32], "O21": [1.53, 2.36, 2.55], "O22": [9.52, 4.67, 0.93], "O23": [6.15, 6.33, 6.13], "O24": [5.36, 10.74, 5.59], "O25": [3.48, 8.51, 4.7], "O26": [8.58, 3.46, 3.26], "O27": [1.55, 10.95, 1.4], "O28": [8.72, 2.81, 9.04], "O29": [8.7, 8.13, 2.75], "O30": [2.65, 4.91, 3.05], "O31": [4.94, 8.17, 7.07], "O32": [1.84, 6.01, 9.26], "O33": [10.25, 10.26, 3.14], "O34": [4.23, 5.68, 8.46], "O35": [10.91, 2.48, 7.53], "O36": [5.1, 2.55, 6.89], "O37": [10.17, 9.68, 0.49], "O38": [9.34, 7.13, 9.93], "O39": [0.26, 6.91, 0.8], "O40": [6.67, 3.71, 5.25], "O41": [6.74, 1.2, 0.63], "O42": [2.88, 9.31, 10.65], "O43": [2.73, 1.71, 7.47], "O44": [11.11, 8.79, 5.41], "O45": [5.82, 2.89, 9.52], "O46": [7.45, 5.16, 7.65], "O47": [3.3, 1.69, 4.91], "O48": [8.9, 10.67, 8.82], "O49": [8.42, 9.99, 5.31], "O50": [7.3, 6.3, 1.31], "O51": [4.2, 1.84, 1.37], "O52": [4.95, 10.31, 0.23], "O53": [2.67, 10.22, 6.71], "O54": [0.58, 3.67, 9.79], "O55": [10.02, 5.3, 8.28], "O56": [1.89, 4.13, 7.5], "O57": [6.98, 10.3, 2.7], "O58": [10.8, 6.26, 3.55], "O59": [3.26, 3.32, 9.47], "O60": [7.68, 5.84, 3.73], "O61": [0.97, 5.72, 5.89], "O62": [1.43, 8.18, 2.59], "O63": [10.82, 11.07, 6.74], "O64": [1.62, 10.93, 4.31], "O65": [6.15, 3.85, 2.23], "O66": [8.93, 6.74, 6.02], "O67": [0.88, 9.55, 8.85], "O68": [3.35, 6.85, 1.35], "O69": [7.35, 7.69, 8.48], "O70": [3.64, 5.91, 5.79], "O71": [7.95, 9.17, 10.67], "O72": [3.68, 9.83, 2.31], "Ti73": [6.67, 10.25, 0.93], "Ti74": [4.72, 7.19, 5.14], "Ti75": [4.5, 4.93, 2.55], "Ti76": [3.33, 4.97, 10.17], "Ti77": [9.33, 1.34, 7.91], "Ti78": [10.54, 7.0, 5.12], "Ti79": [0.19, 1.1, 2.45], "Ti80": [3.29, 0.39, 0.86], "Ti81": [7.06, 7.41, 10.6], "Ti82": [7.59, 5.26, 5.56], "Ti83": [10.26, 8.7, 2.05], "Ti84": [9.67, 3.01, 10.75], "Ti85": [5.87, 6.61, 8.03], "Ti86": [2.47, 3.14, 3.86], "Ti87": [4.48, 9.92, 6.96], "Ti88": [1.69, 1.22, 5.97], "Ti89": [2.62, 5.83, 7.33], "Ti90": [1.63, 6.22, 1.99], "Ti91": [8.24, 2.57, 4.84], "Ti92": [4.11, 8.37, 0.59], "Ti93": [1.15, 9.03, 7.07], "Ti94": [7.24, 4.03, 9.18], "Ti95": [2.43, 9.41, 3.56], "Ti96": [5.74, 2.72, 0.76], "Ti97": [8.95, 6.79, 8.0], "Ti98": [1.48, 10.5, 10.35], "Ti99": [6.82, 10.24, 4.49], "Ti100": [10.8, 4.31, 6.84], "Ti101": [9.6, 9.2, 9.55], "Ti102": [1.59, 2.42, 8.87], "Ti103": [5.2, 2.29, 5.07], "Ti104": [4.44, 1.93, 8.4], "Ti105": [7.01, 7.44, 2.92], "Ti106": [10.11, 10.49, 5.02], "Ti107": [7.96, 4.62, 2.05], "Ba108": [10.9, 5.87, 10.48]}}, "gap_in_hse06_ev": 4.23, "gap_in_r2scan_ev": 2.96, "levels": [{"charges": "0/−1", "above_valence_edge_in_hse06_ev": 2.83, "below_conduction_edge_in_hse06_ev": 1.41, "above_valence_edge_in_r2scan_ev": 1.93, "notes_on_hse06": ["Here the spin changes on the atoms beside the Ba, and hardly on the Ba itself."]}, {"charges": "−1/−2", "above_valence_edge_in_hse06_ev": 1.38, "below_conduction_edge_in_hse06_ev": 2.86, "above_valence_edge_in_r2scan_ev": 0.69, "notes_on_hse06": ["Here the spin changes on the atoms beside the Ba, and hardly on the Ba itself."]}, {"charges": "0/−2", "above_valence_edge_in_hse06_ev": 2.1, "below_conduction_edge_in_hse06_ev": 2.13, "above_valence_edge_in_r2scan_ev": 1.31}], "vertical_levels": [{"from_charge": "−1", "to_charge": "−2", "above_valence_edge_in_hse06_ev": 3.12, "below_conduction_edge_in_hse06_ev": 1.11}], "states_in_hse06": [{"charge": "0", "unpaired_electrons": 0, "carriers": "on or beside the defect", "lowest_of_the_charges_tried_at_fermi_levels": "below 2.10 eV", "formation_energy_in_r2scan_ev": 4.08, "bonds_of_the_added_Ba": "O at 2.44, O at 2.55, O at 2.56, O at 2.60, O at 2.68, O at 2.81, O at 2.91, O at 3.07, O at 3.08 Å", "new_bonds_between_anions": ["O17–O32 at 1.43 Å"], "other_minima": [{"uncorrected_energy_over_this_in_hse06_ev": -0.26, "unpaired_electrons": 0, "carriers": "some trapped elsewhere in the film"}, {"uncorrected_energy_over_this_in_hse06_ev": 0.5, "unpaired_electrons": 0}], "unpaired_electrons_tried_in_either_method": [0, 2], "starts": {"HSE06": 3, "r²SCAN": 28}, "largest_force_ev_per_angstrom": 0.033, "relaxed_positions_of_atoms_that_moved_over_0.15_angstrom": {"O1": [4.75, 4.52, 0.77], "O2": [4.42, 3.39, 4.01], "O3": [6.26, 5.72, 9.62], "O5": [0.23, 1.14, 9.42], "O7": [5.31, 7.95, 9.81], "O9": [2.45, 1.09, 10.35], "O10": [9.9, 1.78, 1.41], "O11": [5.15, 6.32, 3.28], "O14": [2.04, 7.48, 7.56], "O17": [2.44, 5.47, 0.41], "O19": [9.91, 8.34, 7.96], "O21": [1.82, 1.93, 2.49], "O22": [9.56, 4.52, 1.15], "O23": [6.08, 6.26, 5.95], "O27": [1.49, 10.42, 1.62], "O30": [2.77, 4.71, 2.83], "O31": [4.8, 8.11, 6.89], "O32": [3.31, 6.55, 10.36], "O33": [10.01, 10.28, 3.27], "O34": [4.2, 5.61, 8.1], "O37": [9.97, 9.69, 0.51], "O38": [8.76, 7.28, 9.84], "O39": [0.46, 7.14, 1.04], "O42": [2.75, 9.27, 10.3], "O44": [10.94, 8.8, 5.76], "O45": [5.87, 3.03, 9.46], "O51": [4.26, 2.05, 1.34], "O52": [4.59, 10.29, 0.52], "O54": [0.67, 3.6, 9.9], "O55": [9.85, 5.38, 8.02], "O56": [1.83, 4.42, 7.59], "O58": [10.91, 5.93, 3.52], "O62": [0.97, 8.01, 3.25], "O64": [1.51, 10.73, 4.35], "O65": [6.28, 3.62, 2.36], "O66": [8.94, 6.8, 5.84], "O67": [0.71, 9.51, 8.94], "O68": [3.04, 7.84, 1.92], "O69": [7.19, 7.81, 7.99], "O70": [3.57, 5.93, 5.38], "O71": [7.67, 9.32, 10.6], "O72": [3.76, 10.56, 2.86], "Ti73": [6.41, 10.24, 0.99], "Ti74": [4.74, 7.28, 4.97], "Ti75": [4.64, 4.71, 2.65], "Ti76": [4.19, 4.91, 9.95], "Ti78": [10.58, 7.02, 4.9], "Ti79": [0.18, 0.88, 2.57], "Ti80": [3.1, 0.73, 1.28], "Ti83": [10.14, 8.79, 2.14], "Ti84": [9.74, 3.11, 10.88], "Ti85": [5.85, 6.62, 7.81], "Ti86": [2.53, 3.01, 3.8], "Ti89": [2.69, 5.88, 6.92], "Ti90": [1.64, 6.47, 2.18], "Ti92": [3.91, 8.46, 0.33], "Ti93": [1.13, 9.01, 7.21], "Ti95": [2.52, 9.41, 3.41], "Ti96": [5.9, 2.73, 0.78], "Ti97": [8.78, 6.95, 7.73], "Ti98": [1.37, 10.48, 10.45], "Ti101": [9.35, 9.3, 9.6], "Ti103": [5.24, 2.12, 5.12], "Ti105": [6.9, 7.37, 2.78], "Ti106": [10.15, 10.44, 5.19], "Ba108": [11.28, 6.36, 9.88]}}, {"charge": "−1", "unpaired_electrons": 1, "carriers": "on or beside the defect", "formation_energy_in_r2scan_ev": 6.01, "correction_included_in_hse06_ev": -0.13, "bonds_of_the_added_Ba": "O at 2.44, O at 2.50, O at 2.57, O at 2.63, O at 2.64, O at 2.64, O at 2.79, O at 2.80, O at 2.98, O at 3.24 Å", "atoms_with_most_spin": [{"atom": "O17", "spin": 0.54, "from_the_added_atom_angstrom": 2.6, "bonds": "Ti at 1.91, Ti at 1.99, Ba at 2.57 Å"}, {"atom": "O32", "spin": 0.46, "from_the_added_atom_angstrom": 2.6, "bonds": "Ti at 1.91, Ti at 1.97, Ba at 2.63 Å"}], "other_minima": [{"uncorrected_energy_over_this_in_hse06_ev": -0.15, "unpaired_electrons": 1, "carriers": "some trapped elsewhere in the film"}, {"uncorrected_energy_over_this_in_hse06_ev": 0.85, "unpaired_electrons": 1, "carriers": "some trapped elsewhere in the film"}], "unpaired_electrons_tried_in_either_method": [1], "starts": {"HSE06": 5, "r²SCAN": 18}, "largest_force_ev_per_angstrom": 0.038, "relaxed_positions_of_atoms_that_moved_over_0.15_angstrom": {"O1": [4.57, 5.04, 0.56], "O2": [4.39, 3.61, 4.11], "O3": [6.91, 5.78, 9.62], "O4": [8.5, 1.78, 6.5], "O5": [0.38, 0.93, 9.19], "O7": [5.33, 7.58, 9.49], "O8": [6.34, 8.13, 4.52], "O9": [2.29, 1.1, 10.55], "O10": [10.05, 1.79, 1.32], "O11": [5.0, 6.27, 3.23], "O12": [9.3, 4.2, 5.6], "O13": [10.04, 1.57, 4.37], "O14": [1.79, 7.54, 7.39], "O15": [6.11, 1.06, 4.17], "O16": [5.28, 8.61, 0.79], "O17": [1.95, 5.16, 0.44], "O18": [1.42, 3.12, 5.14], "O19": [9.65, 8.8, 7.7], "O20": [4.92, 10.81, 8.46], "O21": [1.86, 1.88, 2.49], "O23": [5.93, 6.02, 5.92], "O24": [5.38, 10.12, 5.88], "O25": [3.58, 8.5, 4.37], "O26": [8.57, 3.28, 3.07], "O27": [1.26, 10.07, 1.57], "O28": [8.93, 3.0, 9.07], "O29": [9.04, 7.96, 3.15], "O30": [2.66, 4.69, 2.79], "O31": [4.44, 7.68, 7.02], "O32": [2.96, 6.64, 9.86], "O33": [9.86, 10.38, 3.27], "O34": [4.36, 5.32, 8.25], "O35": [11.12, 2.72, 7.54], "O36": [5.27, 2.27, 6.95], "O37": [9.86, 9.8, 0.48], "O38": [8.7, 7.67, 9.64], "O39": [0.34, 7.25, 0.95], "O40": [6.87, 3.48, 5.1], "O41": [6.92, 1.07, 1.3], "O42": [2.93, 9.41, 10.19], "O43": [2.82, 1.67, 7.61], "O44": [10.79, 8.88, 5.6], "O45": [6.03, 2.81, 9.52], "O46": [7.22, 4.84, 7.47], "O48": [8.79, 11.05, 8.81], "O49": [8.26, 10.16, 5.32], "O50": [7.17, 6.8, 1.31], "O51": [4.2, 2.58, 1.64], "O52": [5.02, 11.56, 0.22], "O53": [2.65, 10.1, 6.81], "O54": [0.66, 3.53, 9.85], "O55": [9.75, 5.61, 7.83], "O56": [1.83, 4.79, 7.64], "O57": [6.88, 9.58, 2.67], "O58": [10.76, 5.87, 3.32], "O59": [3.42, 3.08, 9.54], "O61": [0.74, 5.9, 5.52], "O62": [1.07, 7.94, 3.18], "O63": [10.95, 11.22, 6.76], "O64": [1.6, 10.55, 4.07], "O66": [8.75, 6.81, 5.7], "O67": [0.67, 9.3, 8.97], "O68": [2.96, 7.57, 1.66], "O69": [7.08, 7.75, 7.62], "O70": [3.38, 5.92, 5.45], "O71": [7.55, 9.55, 10.59], "O72": [3.82, 10.49, 2.32], "Ti73": [6.23, 10.24, 1.03], "Ti74": [4.66, 7.11, 4.84], "Ti75": [4.56, 4.71, 2.46], "Ti76": [3.66, 4.88, 10.06], "Ti77": [9.52, 1.53, 7.91], "Ti78": [10.4, 7.1, 4.61], "Ti79": [0.26, 0.81, 2.5], "Ti80": [3.27, 1.08, 1.19], "Ti81": [6.93, 7.64, 10.47], "Ti83": [10.32, 8.92, 2.07], "Ti84": [9.72, 3.19, 10.96], "Ti85": [5.91, 6.37, 7.92], "Ti86": [2.58, 3.04, 3.8], "Ti87": [4.37, 9.59, 7.19], "Ti88": [1.83, 1.37, 6.13], "Ti89": [2.99, 6.15, 7.14], "Ti91": [8.64, 2.74, 4.89], "Ti92": [3.66, 7.98, 0.03], "Ti93": [1.01, 9.09, 7.09], "Ti95": [2.56, 9.34, 3.17], "Ti96": [5.94, 2.4, 0.77], "Ti97": [8.78, 7.26, 7.52], "Ti98": [1.35, 10.38, 10.4], "Ti99": [6.67, 10.08, 4.55], "Ti100": [10.94, 4.67, 6.8], "Ti101": [9.29, 9.51, 9.56], "Ti102": [1.66, 2.29, 9.05], "Ti104": [4.63, 1.76, 8.5], "Ti105": [7.28, 7.53, 3.01], "Ba108": [10.98, 6.35, 9.87]}}, {"charge": "−2", "unpaired_electrons": 0, "lowest_of_the_charges_tried_at_fermi_levels": "above 2.10 eV", "formation_energy_in_r2scan_ev": 6.7, "correction_included_in_hse06_ev": -0.16, "bonds_of_the_added_Ba": "O at 2.42, O at 2.50, O at 2.59, O at 2.64, O at 2.65, O at 2.66, O at 2.77, O at 2.81, O at 2.98, O at 3.18 Å", "unpaired_electrons_tried_in_either_method": [0, 2], "starts": {"HSE06": 2, "r²SCAN": 15}, "largest_force_ev_per_angstrom": 0.034, "relaxed_positions_of_atoms_that_moved_over_0.15_angstrom": {"O1": [4.45, 5.14, 0.58], "O2": [4.42, 3.62, 4.11], "O3": [6.95, 5.74, 9.65], "O4": [8.5, 1.77, 6.49], "O5": [0.4, 0.91, 9.17], "O6": [7.53, 3.47, 0.33], "O7": [5.42, 7.57, 9.46], "O8": [6.35, 8.13, 4.57], "O9": [2.29, 1.1, 10.55], "O10": [10.05, 1.8, 1.32], "O11": [5.0, 6.3, 3.28], "O12": [9.32, 4.19, 5.61], "O13": [10.04, 1.58, 4.36], "O14": [1.75, 7.56, 7.34], "O15": [6.12, 1.07, 4.18], "O16": [5.23, 8.58, 0.75], "O17": [1.82, 5.01, 0.51], "O18": [1.44, 3.11, 5.14], "O19": [9.63, 8.88, 7.7], "O20": [4.92, 10.83, 8.47], "O21": [1.86, 1.88, 2.5], "O23": [5.95, 6.01, 5.94], "O24": [5.36, 10.15, 5.88], "O25": [3.56, 8.49, 4.37], "O26": [8.55, 3.29, 3.06], "O27": [1.28, 10.08, 1.57], "O28": [8.94, 3.0, 9.06], "O29": [9.03, 7.97, 3.15], "O30": [2.67, 4.7, 2.87], "O31": [4.47, 7.73, 7.05], "O32": [3.01, 6.69, 9.56], "O33": [9.88, 10.38, 3.27], "O34": [4.45, 5.25, 8.25], "O35": [11.13, 2.73, 7.53], "O36": [5.28, 2.29, 6.96], "O37": [9.88, 9.83, 0.49], "O38": [8.71, 7.69, 9.65], "O39": [0.31, 7.25, 0.93], "O40": [6.88, 3.49, 5.1], "O41": [6.85, 1.04, 1.36], "O42": [2.93, 9.39, 10.17], "O43": [2.82, 1.68, 7.6], "O44": [10.77, 8.9, 5.59], "O45": [6.03, 2.78, 9.54], "O46": [7.25, 4.8, 7.49], "O48": [8.79, 11.08, 8.84], "O49": [8.24, 10.16, 5.32], "O50": [7.15, 6.8, 1.35], "O51": [4.18, 2.57, 1.65], "O52": [4.99, 11.55, 0.21], "O53": [2.64, 10.12, 6.82], "O54": [0.64, 3.53, 9.81], "O55": [9.78, 5.65, 7.8], "O56": [1.84, 4.82, 7.66], "O57": [6.82, 9.55, 2.68], "O58": [10.72, 5.86, 3.28], "O59": [3.41, 3.1, 9.53], "O61": [0.75, 5.88, 5.47], "O62": [1.08, 7.96, 3.15], "O63": [10.94, 11.23, 6.75], "O64": [1.62, 10.58, 4.11], "O66": [8.78, 6.81, 5.67], "O67": [0.66, 9.28, 8.98], "O68": [2.93, 7.41, 1.52], "O69": [7.13, 7.71, 7.58], "O70": [3.4, 5.94, 5.59], "O71": [7.55, 9.55, 10.63], "O72": [3.84, 10.48, 2.32], "Ti73": [6.14, 10.19, 1.05], "Ti74": [4.63, 7.12, 4.93], "Ti75": [4.54, 4.77, 2.48], "Ti76": [3.5, 4.93, 10.14], "Ti77": [9.53, 1.54, 7.91], "Ti78": [10.42, 7.09, 4.55], "Ti79": [0.25, 0.82, 2.49], "Ti80": [3.25, 1.07, 1.19], "Ti81": [6.96, 7.64, 10.5], "Ti83": [10.34, 8.9, 2.08], "Ti84": [9.72, 3.2, 10.95], "Ti85": [5.95, 6.32, 7.97], "Ti86": [2.61, 3.03, 3.8], "Ti87": [4.36, 9.62, 7.2], "Ti88": [1.82, 1.37, 6.13], "Ti89": [3.04, 6.2, 7.31], "Ti91": [8.64, 2.74, 4.89], "Ti92": [3.63, 7.88, -0.1], "Ti93": [0.98, 9.1, 7.09], "Ti95": [2.53, 9.37, 3.19], "Ti96": [5.92, 2.37, 0.79], "Ti97": [8.81, 7.3, 7.48], "Ti98": [1.36, 10.37, 10.39], "Ti99": [6.65, 10.07, 4.55], "Ti100": [10.97, 4.69, 6.79], "Ti101": [9.28, 9.53, 9.58], "Ti102": [1.66, 2.3, 9.04], "Ti104": [4.63, 1.79, 8.51], "Ti105": [7.27, 7.53, 3.06], "Ba108": [11.0, 6.38, 9.86]}}]}